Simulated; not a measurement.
{"formula": "MgAu4", "space_group": "I4/m", "property": "relaxed structure and formation energy", "method": {"name": "r²SCAN", "program": "dft", "known_error": "On alloys and other crystals with few anions or none in our tests, it missed measured formation enthalpies by 0.05 eV per atom and volumes by 1.5% on average. Its competing phases and elements may have used one too. Put on one zero, their energies agreed within 0.13 meV per atom in nine of ten, but about one magnetic run in fifty ended in another state."}, "notes": ["A learned potential took the relaxation's first steps, and DFT finished it. No distortion of lower symmetry was looked for, except any that an order of spins or orbitals brings, so the crystal may be unstable against one.", "The values with spin–orbit coupling rest on a further run, with no atom moved. All the others leave it out.", "The hull is built from a list of measured and predicted phases of these elements, in the same method. Most of those were relaxed by a learned potential and then loosely by DFT, which in a few left the potential's cell as it was.", "In our tests the cohesive energies of 22 transition metals missed by 0.4 eV per atom on average, and a compound carries its elements' errors in proportion.", "The states at the Fermi level are averaged over about 0.1 eV.", "The formation energy is relative to hcp Mg and fcc Au.", "Our list of phases has no other structure of this formula, so none was compared."], "values": {"formation_energy_eV_per_atom": -0.328, "energy_above_hull_meV_per_atom": 4, "cohesive_energy_eV_per_atom": 3.41, "band_gap_eV": 0.0, "states_at_fermi_level_per_eV_per_atom": 0.27, "unenhanced_sommerfeld_coefficient_mJ_per_K2_per_mol_of_atoms": 0.63, "density_g_per_cm3": 15.52, "volume_Å3_per_atom": 17.38, "magnetic_order": "none", "formation_energy_with_spin_orbit_eV_per_atom": -0.332, "band_gap_with_spin_orbit_eV": 0.0, "states_at_fermi_level_with_spin_orbit_per_eV_per_atom": 0.28, "dimensions_of_bonding": 3, "is_polar": false, "nearest_neighbours_Å": {"Au–Au": 2.88, "Mg–Au": 2.9}, "neighbours": {"Mg": "12 Au (8 at 2.90 and 4 at 2.91 Å) [cuboctahedron]", "Au": "9 Au at 2.88 to 2.95 Å and 3 Mg (2 at 2.90 and 1 at 2.91 Å) [cuboctahedron]"}, "lowest_mixture_of_other_formulas": [{"formula": "Mg2Au9", "space_group": "C2/m", "share_of_atoms": 0.629, "formation_energy_eV_per_atom": -0.304, "structure_is_by_analogy": true}, {"formula": "Mg3Au10", "space_group": "P6_3/m", "share_of_atoms": 0.371, "formation_energy_eV_per_atom": -0.382, "structure_is_by_analogy": true}], "energy_above_that_mixture_meV_per_atom": 4}, "structure": {"cell": {"a": 6.511, "c": 4.098}, "sites": [["Mg", "2a", 0, 0, 0], ["Au", "8h", 0.2025, 0.3979, 0]], "relaxed_in": "r²SCAN", "before_relaxation": {"source": "a calculated one from the Alexandria database", "space_group": "I4/m", "cell": {"a": 6.57, "c": 4.145}, "sites": [["Mg", "2a", 0, 0, 0], ["Au", "8h", 0.2026, 0.3984, 0]]}}, "notes_on_the_results": {"notes": ["The relaxed crystal is itself among the listed phases, one from Alexandria.", "No lower state came from starting with parallel spins."]}, "run_times": {"relaxation_and_ground_state": ["The learned potential PET-MAD, first guess at the structure, which DFT may not use (5 atoms): 15 s on 4 vCPUs (AMD EPYC).", "r²SCAN single point, 5 runs (5 atoms): from 5 s (360 k-points, light settings) to 14 s (1,215 k-points) on 4 vCPUs (AMD EPYC), summing to 42 s.", "r²SCAN relaxation (5 atoms, 500 k-points, 5 steps): 13 s on 4 vCPUs (AMD EPYC).", "r²SCAN relaxation (5 atoms, 1,215 k-points, 6 steps): 12 s on 16 vCPUs (AMD EPYC).", "r²SCAN single point with band energies (5 atoms, 500 k-points, bands at 366 k-points): 23 s on 4 vCPUs (AMD EPYC).", "r²SCAN single point with density of states (5 atoms, 7×7×7 k-mesh, 14×14×14 k-mesh for the density of states): 11 s on 4 vCPUs (AMD EPYC).", "r²SCAN+SOC single point with density of states (5 atoms, 7×7×7 k-mesh, 14×14×14 k-mesh for the density of states): 18 s on 16 vCPUs (AMD EPYC).", "Together these used 15 vCPU-minutes."]}}